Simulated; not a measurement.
{"formula": "La6Pd13Zn4", "space_group": "Im-3m", "property": "Raman spectrum", "method": {"name": "harmonic modes at Γ, from force constants by perturbation theory in r²SCAN", "program": "The DFT code, with our own scripts for the modes and their symmetries", "known_error": "In our tests on 8 metals, half of 23 measured Raman lines were met within 2.1%, but three were 13 to 15% off."}, "notes": ["The lines' areas aren't calculated.", "The k-points can move a metal's low modes far: in our tests a denser mesh raised one by half in one metal, and made a large imaginary one real in another."], "caution": "Some of these results are doubtful; see the notes after them.", "structure": {"cell": {"a": 9.713}, "sites": [["La", "12e", 0.3046, 0, 0], ["Pd", "2a", 0, 0, 0], ["Pd", "24h", 0, 0.3286, 0.3286], ["Zn", "8c", 0.25, 0.25, 0.25]], "relaxed_in": "r²SCAN", "starting_structure": "a calculated one from the Materials Project"}, "values": {"lines_allowed_by_symmetry": 8, "strongest_line_cm-1": null, "strongest_line_percent_of_area": null, "strongest_line_efficiency_1e-9_per_cm_per_sr": null, "total_efficiency_1e-9_per_cm_per_sr": null, "lines": [{"frequency_cm-1": 68, "symmetry": "Eg", "kinetic_energy_and_motion": "Pd 67%, La 33%"}, {"frequency_cm-1": 77, "symmetry": "A1g", "kinetic_energy_and_motion": "Pd 98%"}, {"frequency_cm-1": 78, "symmetry": "T2g", "kinetic_energy_and_motion": "Pd 89%"}, {"frequency_cm-1": 98, "symmetry": "T2g", "kinetic_energy_and_motion": "La 83%, Pd 17%"}, {"frequency_cm-1": 124, "symmetry": "Eg", "kinetic_energy_and_motion": "La 67%, Pd 33%"}, {"frequency_cm-1": 147, "symmetry": "A1g", "kinetic_energy_and_motion": "La 98%"}, {"frequency_cm-1": 151, "symmetry": "T2g", "kinetic_energy_and_motion": "Pd 94%"}, {"frequency_cm-1": 158, "symmetry": "Eg", "kinetic_energy_and_motion": "Pd 100%"}], "optical_modes_by_where_symmetry_allows_them": {"Raman": "2A1g + 3Eg + 3T2g", "infrared": "7T1u", "neither Raman nor infrared": "A2g + 2A2u + 2Eu + 3T1g + 4T2u"}}, "ground_state": {"method": "r²SCAN", "program": "dft", "energy_above_hull_meV_per_atom": 0, "magnetic_order": "none"}, "notes_on_the_results": {"notes": ["In r²SCAN the crystal has no gap, so any laser would be in resonance.", "The lowest frequency is too near zero to tell whether the crystal would distort, since for such a vibration a real one under 20 cm⁻¹ can't be told from an imaginary one.", "In its harmonic spectrum, by frozen waves, a mode at Γ or on the zone's boundary is too soft, beside the calculation's noise, to be sure of its frequency or that it's real."]}, "run_times": {"this_property": ["r²SCAN DFPT Γ-point phonons with their ground state (23 atoms, 6×6×6 k-mesh): 63 min on 16 vCPUs (AMD EPYC)."]}}